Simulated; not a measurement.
{"formula": "Zr3FeCo8", "space_group": "R3m", "property": "magnetocrystalline anisotropy and orbital moments", "method": {"name": "r²SCAN with spin–orbit coupling, in the projected form, by second variation, summed by tetrahedra, without the spins' canting", "program": "dft", "known_error": "On 20 ferromagnetic metals in our tests, given their measured structures and orders, it had the measured easy direction for 16 and the anisotropy constant within a factor of two for 10, but another order can reverse its sign. r²SCAN has no unique form for spins that can tilt. On 60 random magnets with small cells, in the DFT code but with smearing, older PAW data and coarser k-meshes, the spin–orbit part in its multicollinear form, which we trust less, differed from the projected form's by a median of 21%, and had the other sign for 6."}, "notes": ["The anisotropy is for 0 K, and includes the dipolar energy. We haven't tested the orbital moments against measurements.", "An element's sites are numbered as they come in the structure.", "The remaining notes are on the crystal's structure and ground state.", "r²SCAN puts the magnetic metals Cr, Fe and Co too low in energy beside many of their compounds, so one that has been made can seem unstable, most of all where that element is among its competing phases.", "r²SCAN can give a metal moments that are too large, or that the real one lacks, and can choose the wrong order."], "caution": "Some of these results are doubtful; see the notes after them.", "structure": {"cell": {"a": 4.836, "c": 23.772}, "sites": [["Zr", "3a", 0, 0, 0], ["Zr", "3a", 0, 0, 0.1279], ["Zr", "3a", 0, 0, 0.5112], ["Fe", "3a", 0, 0, 0.6317], ["Co", "3a", 0, 0, 0.3164], ["Co", "3a", 0, 0, 0.8161], ["Co", "9b", 0.1674, 0.8326, 0.3989], ["Co", "9b", 0.1659, 0.8341, 0.9011]], "relaxed_in": "r²SCAN", "starting_structure": "a calculated one, made by putting other elements into a structure from the Materials Project or the Crystallography Open Database and relaxing it with the learned potential PET-OMat"}, "values": {"anisotropy_constant_MJ_per_m3": 0.003, "anisotropy_energy_meV_per_magnetic_atom": 0.0003, "easy_axis": "c", "direction_is_clear_of_the_k_point_error": false, "spin_magnetisation_T": 0.92, "orbital_moments_μB": {"spins along c": {"Zr1": -0.021, "Zr2": -0.019, "Zr3": -0.025, "Fe": 0.081, "Co1": 0.101, "Co2": 0.094, "Co3": 0.069, "Co4": 0.08}, "spins along a": {"Zr1": -0.022, "Zr2": -0.022, "Zr3": -0.024, "Fe": 0.084, "Co1": 0.075, "Co2": 0.072, "Co3": 0.082, "Co4": 0.083}}}, "ground_state": {"method": "r²SCAN", "program": "dft", "energy_above_hull_meV_per_atom": 53, "magnetic_order": "ferromagnetic"}, "notes_on_the_results": {"notes": ["Spin–orbit coupling is added to the collinear state by second variation. In r²SCAN the spin moments within atomic spheres are Zr1 −0.36, Zr2 −0.36, Zr3 −0.38, Fe 3.16, Co1 1.71, Co2 1.43, Co3 1.51, Co4 1.58 μB. The magnetic atoms are taken to be those of Fe, Co1, Co2, Co3 and Co4.", "The easy axis comes out as c. Spins at right angles to it, along a, cost 0.0003 meV per magnetic atom more, so K = 0.0030 MJ/m³, to within about 0.0282 from the k-points and how they are summed. K is too near its error, so which direction is easier isn't settled.", "In meV per magnetic atom, the energy along a less that along c is made of +0.0053 from spin–orbit coupling in second variation with smearing, −0.0018 from removing the smearing and −0.0032 from the dipolar fields between the atoms (without a sample's shape). Half the change in each element's spin–orbit energy is Zr +0.0053, Fe −0.0100, Co +0.0094. That splits what two elements cause together equally between them, and would add up to the first part if second order were exact.", "Orbital moments are means over a site's atoms, projected on orthogonalised (Löwdin) atomic orbitals, in second variation, and positive where parallel to the atom's spin.", "The anisotropy field 2|K|/M would be 0.0081 T and the hardness 0.07, but no field, magnetic hardness or energy product is given as a value, since K's sign isn't settled.", "The elements' parts nearly cancel, so second variation may be far off a self-consistent result.", "The dipolar part is summed over the spin density of the run without spin–orbit coupling. It leaves out each atom's field on itself, taking an atom to be all the points that lie nearest to it.", "In its projected form, r²SCAN sees the spin density only along the direction that is being tested, so a tilt of the spins away from that direction has no exchange field. Symmetry lets the spins cant when they lie along some of these directions. The projected form leaves out the energy of that canting, which can exceed the whole anisotropy, and reverse its sign.", "The finest k-mesh has 2,048 points. The directions' energies are summed on it by tetrahedra, which have no smearing but converge more slowly with the k-mesh. The density, the spin and orbital moments and the elements' shares have a Gaussian smearing of 0.1 eV. The PAW data and the cutoff, of 561 eV, are the defaults of the DFT code."]}, "run_times": {"this_property": ["r²SCAN single point (12 atoms, 256 k-points, spin-polarised): 88 s on 4 vCPUs (Intel Xeon).", "NumPy and SciPy, dipolar sum over the spin density: 10 s on 4 vCPUs (Intel Xeon).", "r²SCAN single point with force-theorem magnetic anisotropy, continued from the converged state (12 atoms, 256 k-points, 2,048-point k-mesh for the non-self-consistent bands, spin-polarised): 16 min on 4 vCPUs (Intel Xeon).", "Together these used 72 vCPU-minutes."]}}